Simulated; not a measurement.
{"material": "Cr(110) on VN(001) (rock salt structure)", "family": "metal films on conducting carbides and nitrides", "design": {"metal": "Cr(110)", "substrate": "VN(001)"}, "interface": "Cr(110) on VN(001) (rock salt structure)", "metal_structure": "bcc", "model": "A clean film on a clean face, at 0 K. It is strained to a common cell with at least six of its atoms to a layer, and never to a smaller one or a multiple of that, even where the two lattices match, so it usually meets the face at many different sites. The work of adhesion is the work to part them, or twice the metal's surface energy if that is less. The contact angle follows from it by the Young–Dupré equation.", "method": "r²SCAN+rVV10 with PAW at 450 eV, in our DFT code. The learned potential PET-MAD searched for the face's reconstruction and the film's placing, and DFT relaxed the lowest that it found, with the ceramic's lower half held and the film's outer layers rigid. There is no dipole correction. Each material's crystal and surface energy, and an insulator's band edges, were calculated once beforehand, and aren't among this design's timed runs.", "check_against_measurements": {"summary": "The work of adhesion was compared with published wetting, mostly read at second hand (Samsonov 1980, Xiao 1996, Nicholas 1998, Frage 2002, and others). Nearly all is of liquid drops, whose works were divided by 0.78, the median ratio of the liquids' measured tensions to the calculated surface energies. Only six pairs on these crystals were scored, too few for a verdict. Changes between Ag, Cu, Co and Ni on TiN were 0.89 J/m² off, against 1.68 for predicting none. The one change of substrate was 2.7 J/m² off, against a single doubtful angle for Co on ZrN, so the least change is supported only for a change of metal. On TiN and TiC, Ag, Cu, Co and Sn came out 0.5 to 1.2 J/m² too high. Pairs that reacted in the laboratory or were disputed were left out, though some are allowed here, such as Co on TiC. The angle was not scored, and the height is unchecked. Those six are all on the rock salt structure. Two that were found later, Cu on Mo₂C and Ag on Ti₂SnC, were missed by 0.1 and 0.2 J/m². The second was calculated to wet fully, so its value is just twice silver's surface energy. The other structures are unchecked, as are films of Sb, Bi and compounds.", "properties": {"work of adhesion": {"bar": "missed, with an error in a change of 1.30 J/m² where at most 0.45 was allowed, on 4 independent changes where 8 were needed", "least_change_taken_as_resolved": "1.5 J/m²"}}}, "warnings": ["This method makes chromium far too magnetic, with 2.4 to 2.8 μB inside test films and a lattice constant of 2.945 Å in our DFT code, and 2.7 μB and 2.950 Å for the crystal in VASP, against a measured 0.62 μB and 2.884 Å (as quoted by Harris-Lee et al. 2021, arXiv:2103.02532). Held nonmagnetic, in cells of other strains, its surface energy was a quarter higher, and its work to part about 0.1 J/m² higher on three oxides and 1.0 higher on one nitride. So its values needn't be real chromium's.", "The pair was screened for reactions by a potential with no spin, which can miss this metal's."], "caution": "Some of these results are doubtful; see the notes after them.", "work_of_adhesion_J_per_m2": 2.65, "work_to_part_J_per_m2": 2.65, "work_to_part_before_sides_relax_J_per_m2": 3.16, "work_to_part_by_PET_MAD_J_per_m2": 3.24, "given_back_as_sides_relax_J_per_m2": {"film": 0.25, "ceramic": 0.27}, "contact_angle_degrees": 99, "metal_surface_energy_J_per_m2": 3.13, "ceramic_surface_energy_mean_of_both_faces_J_per_m2": 1.33, "first_layer_above_highest_ceramic_atom_angstrom": 1.67, "first_layer_to_nearest_ceramic_atom": {"Cr–V": {"least_angstrom": 2.51, "mean_angstrom": 2.63, "film_atoms": 12, "film_atoms_near_the_least": 12, "near_means_within_angstrom": 0.35}, "Cr–N": {"least_angstrom": 2.04, "mean_angstrom": 2.25, "film_atoms": 12, "film_atoms_near_the_least": 11, "near_means_within_angstrom": 0.35}}, "in_the_top_angstrom_of_a_cell_of_the_bare_face": "1 N and 1 V", "area_angstrom2": 75.4, "film_principal_strains": [0.0423, -0.0174], "angle_as_laid_between_film_shortest_in_plane_bond_and_face_shortest_repeat_degrees": 16.7, "k_mesh": [3, 3, 1], "structure_relaxed_by_PET_MAD": {"cell_angstrom": [[-8.682, 0.0, 0.0], [-2.894, -8.682, 0.0], [0.0, 0.0, 25.227]], "elements": ["V", "V", "V", "V", "V", "V", "V", "V", "V", "N", "N", "N", "N", "N", "N", "N", "N", "N", "V", "V", "V", "V", "V", "V", "V", "V", "V", "N", "N", "N", "N", "N", "N", "N", "N", "N", "V", "V", "V", "V", "V", "V", "V", "V", "V", "N", "N", "N", "N", "N", "N", "N", "N", "N", "V", "V", "V", "V", "V", "V", "V", "V", "V", "N", "N", "N", "N", "N", "N", "N", "N", "N", "Cr", "Cr", "Cr", "Cr", "Cr", "Cr", "Cr", "Cr", "Cr", "Cr", "Cr", "Cr", "Cr", "Cr", "Cr", "Cr", "Cr", "Cr", "Cr", "Cr", "Cr", "Cr", "Cr", "Cr", "Cr", "Cr", "Cr", "Cr", "Cr", "Cr", "Cr", "Cr", "Cr", "Cr", "Cr", "Cr", "Cr", "Cr", "Cr", "Cr", "Cr", "Cr", "Cr", "Cr", "Cr", "Cr", "Cr", "Cr"], "positions_angstrom": [[-7.221, -4.343, 5.735], [-7.221, -1.449, 5.735], [-4.327, -4.343, 5.735], [-4.327, -1.449, 5.735], [-7.221, -7.237, 5.735], [-10.115, -4.343, 5.735], [-1.433, -1.449, 5.735], [-4.327, -7.237, 5.735], [-10.115, -7.237, 5.735], [-8.671, -2.895, 5.5], [-8.671, -0.001, 5.5], [-5.777, -2.895, 5.5], [-5.777, -0.001, 5.5], [-8.671, -5.789, 5.5], [-2.883, -2.895, 5.5], [-2.883, -0.001, 5.5], [-5.777, -5.789, 5.5], [-2.883, -5.789, 5.5], [-8.682, -5.788, 7.63], [-8.682, -2.894, 7.63], [-5.788, -5.788, 7.63], [-5.788, -2.894, 7.63], [-5.788, 0.0, 7.63], [-2.894, -5.788, 7.63], [-2.894, -2.894, 7.63], [-2.894, 0.0, 7.63], [0.0, 0.0, 7.63], [-7.235, -4.341, 7.63], [-7.235, -1.447, 7.63], [-4.341, -4.341, 7.63], [-4.341, -1.447, 7.63], [-7.235, -7.235, 7.63], [-1.447, -4.341, 7.63], [-1.447, -1.447, 7.63], [-4.341, -7.235, 7.63], [-10.129, -7.235, 7.63], [-7.232, -4.296, 9.898], [-7.112, -1.465, 9.648], [-4.311, -4.306, 10.052], [-4.392, -1.467, 9.969], [-7.061, -7.282, 9.632], [-1.44, -4.372, 9.89], [-1.476, -1.285, 9.635], [-4.334, -7.262, 9.95], [-10.125, -7.109, 9.663], [-8.694, -2.88, 9.658], [0.044, 0.028, 9.693], [-5.743, -2.933, 9.722], [-5.744, 0.035, 9.697], [-8.612, -5.765, 9.657], [-2.884, -2.88, 9.694], [-2.896, -0.018, 9.743], [-5.74, -5.751, 9.7], [-2.934, -5.758, 9.722], [-8.643, -5.743, 11.625], [-8.691, -2.906, 11.618], [-5.913, -5.683, 11.685], [-5.803, -2.67, 11.734], [-8.617, -8.614, 11.744], [-2.845, -5.976, 11.722], [-2.74, -2.959, 11.679], [-5.734, -8.654, 12.154], [-11.598, -8.709, 11.736], [-7.248, -4.243, 12.036], [-7.289, -1.414, 11.696], [-4.319, -4.322, 12.313], [-4.297, -1.479, 12.065], [-7.184, -7.199, 11.729], [-10.084, -4.404, 12.034], [-1.45, -1.455, 11.726], [-4.341, -7.158, 12.067], [-10.038, -7.235, 11.704], [-14.46, -8.667, 14.34], [-10.47, -10.088, 13.696], [-15.476, -11.442, 13.774], [-11.562, -13.003, 13.682], [-16.326, -14.562, 13.776], [-9.756, -7.242, 13.698], [-7.285, -6.777, 13.709], [-12.12, -7.846, 13.879], [-8.116, -9.487, 13.879], [-12.935, -10.558, 13.708], [-9.118, -12.608, 13.771], [-14.013, -13.397, 13.762], [-7.791, -7.933, 15.742], [-12.444, -9.4, 15.742], [-8.695, -10.92, 15.719], [-13.471, -12.242, 15.669], [-9.655, -13.773, 15.669], [-11.536, -6.409, 15.717], [-13.948, -7.066, 15.828], [-10.117, -8.665, 15.672], [-14.965, -10.27, 15.829], [-11.055, -11.574, 15.646], [-15.903, -13.009, 15.739], [-12.072, -14.439, 15.644], [-14.459, -8.667, 17.645], [-10.601, -10.114, 17.645], [-15.424, -11.561, 17.645], [-11.565, -13.008, 17.645], [-16.389, -14.455, 17.645], [-9.636, -7.22, 17.645], [-7.224, -6.496, 17.645], [-12.048, -7.944, 17.645], [-8.189, -9.39, 17.645], [-13.012, -10.838, 17.645], [-9.154, -12.284, 17.645], [-13.977, -13.732, 17.645], [-7.707, -7.944, 19.727], [-12.53, -9.39, 19.727], [-8.671, -10.838, 19.727], [-13.495, -12.284, 19.727], [-9.636, -13.732, 19.727], [-11.565, -6.496, 19.727], [-13.977, -7.22, 19.727], [-10.118, -8.667, 19.727], [-14.942, -10.114, 19.727], [-11.083, -11.561, 19.727], [-15.906, -13.008, 19.727], [-12.048, -14.455, 19.727]]}, "structure_relaxed_by_DFT": {"cell_angstrom": [[-8.682, 0.0, 0.0], [-2.894, -8.682, 0.0], [0.0, 0.0, 25.227]], "elements": ["V", "V", "V", "V", "V", "V", "V", "V", "V", "N", "N", "N", "N", "N", "N", "N", "N", "N", "V", "V", "V", "V", "V", "V", "V", "V", "V", "N", "N", "N", "N", "N", "N", "N", "N", "N", "V", "V", "V", "V", "V", "V", "V", "V", "V", "N", "N", "N", "N", "N", "N", "N", "N", "N", "V", "V", "V", "V", "V", "V", "V", "V", "V", "N", "N", "N", "N", "N", "N", "N", "N", "N", "Cr", "Cr", "Cr", "Cr", "Cr", "Cr", "Cr", "Cr", "Cr", "Cr", "Cr", "Cr", "Cr", "Cr", "Cr", "Cr", "Cr", "Cr", "Cr", "Cr", "Cr", "Cr", "Cr", "Cr", "Cr", "Cr", "Cr", "Cr", "Cr", "Cr", "Cr", "Cr", "Cr", "Cr", "Cr", "Cr", "Cr", "Cr", "Cr", "Cr", "Cr", "Cr", "Cr", "Cr", "Cr", "Cr", "Cr", "Cr"], "positions_angstrom": [[-7.221, -4.343, 5.735], [-7.221, -1.449, 5.735], [-4.327, -4.343, 5.735], [-4.327, -1.449, 5.735], [-7.221, -7.237, 5.735], [-10.115, -4.343, 5.735], [-1.433, -1.449, 5.735], [-4.327, -7.237, 5.735], [-10.115, -7.237, 5.735], [-8.671, -2.895, 5.5], [-8.671, -0.001, 5.5], [-5.777, -2.895, 5.5], [-5.777, -0.001, 5.5], [-8.671, -5.789, 5.5], [-2.883, -2.895, 5.5], [-2.883, -0.001, 5.5], [-5.777, -5.789, 5.5], [-2.883, -5.789, 5.5], [-8.682, -5.788, 7.63], [-8.682, -2.894, 7.63], [-5.788, -5.788, 7.63], [-5.788, -2.894, 7.63], [-5.788, 0.0, 7.63], [-2.894, -5.788, 7.63], [-2.894, -2.894, 7.63], [-2.894, 0.0, 7.63], [0.0, 0.0, 7.63], [-7.235, -4.341, 7.63], [-7.235, -1.447, 7.63], [-4.341, -4.341, 7.63], [-4.341, -1.447, 7.63], [-7.235, -7.235, 7.63], [-1.447, -4.341, 7.63], [-1.447, -1.447, 7.63], [-4.341, -7.235, 7.63], [-10.129, -7.235, 7.63], [-7.226, -4.283, 9.892], [-7.21, -1.464, 9.768], [-4.355, -4.359, 9.905], [-4.332, -1.452, 9.831], [-7.226, -7.292, 9.786], [-1.436, -4.297, 9.869], [-1.484, -1.462, 9.736], [-4.34, -7.182, 9.831], [-10.137, -7.176, 9.782], [-8.677, -2.859, 9.692], [-0.008, 0.032, 9.692], [-5.755, -2.904, 9.713], [-5.798, -0.014, 9.683], [-8.653, -5.75, 9.707], [-2.926, -2.919, 9.713], [-2.864, -0.004, 9.723], [-5.82, -5.768, 9.724], [-2.894, -5.741, 9.729], [-8.681, -5.888, 11.677], [-8.701, -2.768, 11.678], [-5.75, -5.632, 11.692], [-5.637, -2.856, 11.714], [-8.709, -8.551, 11.675], [-3.044, -5.861, 11.721], [-2.916, -3.002, 11.693], [-5.787, -8.688, 11.741], [-11.572, -8.771, 11.685], [-7.247, -4.283, 12.044], [-7.199, -1.435, 11.85], [-4.314, -4.338, 12.29], [-4.362, -1.427, 12.018], [-7.16, -7.167, 11.837], [-10.116, -4.362, 12.045], [-1.517, -1.498, 11.847], [-4.349, -7.235, 12.048], [-10.177, -7.213, 11.864], [-14.479, -8.69, 14.36], [-10.512, -10.1, 13.855], [-15.533, -11.548, 14.087], [-11.59, -13.016, 13.753], [-16.331, -14.536, 14.079], [-9.761, -7.256, 13.861], [-7.226, -6.726, 13.84], [-12.144, -7.928, 14.014], [-8.124, -9.449, 13.988], [-13.053, -10.651, 13.873], [-9.194, -12.596, 13.913], [-13.995, -13.445, 13.888], [-7.787, -7.951, 16.081], [-12.487, -9.419, 16.088], [-8.722, -10.879, 16.053], [-13.484, -12.269, 16.021], [-9.686, -13.785, 16.023], [-11.553, -6.489, 16.053], [-13.999, -7.208, 16.126], [-10.134, -8.685, 16.027], [-14.962, -10.164, 16.126], [-11.098, -11.579, 15.974], [-15.926, -13.029, 16.073], [-12.071, -14.467, 15.964], [-14.478, -8.684, 18.143], [-10.619, -10.131, 18.143], [-15.443, -11.578, 18.143], [-11.584, -13.025, 18.143], [-16.407, -14.472, 18.143], [-9.655, -7.237, 18.143], [-7.243, -6.514, 18.143], [-12.066, -7.961, 18.143], [-8.208, -9.408, 18.143], [-13.031, -10.855, 18.143], [-9.172, -12.302, 18.143], [-13.996, -13.749, 18.143], [-7.725, -7.961, 20.225], [-12.549, -9.408, 20.225], [-8.69, -10.855, 20.225], [-13.513, -12.302, 20.225], [-9.655, -13.749, 20.225], [-11.584, -6.514, 20.225], [-13.996, -7.237, 20.226], [-10.137, -8.684, 20.226], [-14.96, -10.131, 20.226], [-11.102, -11.578, 20.226], [-15.925, -13.025, 20.226], [-12.066, -14.472, 20.226]]}, "notes_on_the_results": {"warnings": ["Some of the ceramic's atoms have moments in the joined cell, so its bare slab was relaxed with spin too, from those moments. That lowered it by 0.52 J/m², with moments that ended at up to 1.14 μB. The work to part allows for this, though only roughly, since the two cells' moments needn't be arranged alike. The ceramic's surface energy doesn't.", "The ceramic's top, from which the height is taken, is at its highest N, and 0.31 Å above the bare face's. Of the atoms in its outer 1 Å, 4 of 9 N have risen by 0.11 to 0.31 Å. The rest have kept their heights within 0.1 Å."]}, "run_times": ["search of a film's placings with PET-MAD (120 atoms): 72 s on 16 vCPUs (AMD EPYC).", "r²SCAN+rVV10 relaxation of a slab in our DFT code (120 atoms): 1,664 s on 60 vCPUs (AMD EPYC).", "r²SCAN+rVV10 relaxation of a slab in our DFT code, 6 runs (48 to 72 atoms): 83 to 1,455 s each on 16 vCPUs (AMD EPYC, Intel Xeon)."]}